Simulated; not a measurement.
{"formula": "Ba3Mn2PuO9", "space_group": "P-3m1", "property": "electric field gradients and quadrupole couplings", "method": {"name": "r²SCAN+U (U = 1.7 eV on Mn and 1 eV on Pu)", "program": "dft", "known_error": "In our tests on 74 crystals, none a known magnet or with a U, 83 quadrupole couplings lay typically 10% from the measured ones, but small ones can be far off, and in four salts with nearly degenerate d orbitals Fe's Mössbauer splittings were mostly 1.6 to 3 times too large."}, "notes": ["The gradients are for atoms at rest. Vzz is the tensor's principal value of largest size. A coupling is the size of eQVzz/h, for the isotope's tabulated quadrupole moment Q (Stone, IAEA, INDC(NDS)-0833, 2021). A site's number counts its element's sites in the structure's order.", "Spin–orbit coupling is left out, which can move the gradients at and beside Pu. In our tests it moved some heavy elements' by next to nothing, and Bi's in Bi₂Se₃ by over half.", "The gradients are those of the magnetic state, whose order, uneven filling of the orbitals or slight distortion can give a site a gradient or an asymmetry that the structure's symmetry forbids. Where it makes a site's atoms differ, the largest is given. An NQR line leaves out the hyperfine field of that order, which would split it.", "The remaining notes are on the crystal's structure and ground state.", "r²SCAN+U can choose the wrong magnetic order, or give one to a crystal that really has none."], "caution": "Some of these results are doubtful; see the notes after them.", "values": {"sites": {"Ba1": {"Vzz_1e21_V_per_m2": 5.3, "asymmetry": 0.0, "isotope": "137Ba", "quadrupole_coupling_size_MHz": 30.3, "highest_NQR_line_MHz": 15.1}, "Ba2": {"Vzz_1e21_V_per_m2": -0.56, "asymmetry": 0.0, "isotope": "137Ba", "quadrupole_coupling_size_MHz": 3.17, "highest_NQR_line_MHz": 1.59}, "Mn": {"Vzz_1e21_V_per_m2": 0.39, "asymmetry": 0.0, "Vzz_axis": "along c", "isotope": "55Mn", "quadrupole_coupling_size_MHz": 3.09, "highest_NQR_line_MHz": 0.928}, "Pu": {"Vzz_1e21_V_per_m2": null}, "O1": {"Vzz_1e21_V_per_m2": 12.0, "asymmetry": 0.02, "isotope": "17O", "quadrupole_coupling_size_MHz": 7.4, "highest_NQR_line_MHz": 2.22}, "O2": {"Vzz_1e21_V_per_m2": 7.28, "asymmetry": 0.1, "isotope": "17O", "quadrupole_coupling_size_MHz": 4.51, "highest_NQR_line_MHz": 1.35}}}, "structure": {"cell": {"a": 5.746, "c": 7.118}, "sites": [["Ba", "1a", 0, 0, 0], ["Ba", "2d", "1/3", "2/3", 0.3101], ["Mn", "2d", "1/3", "2/3", 0.8409], ["Pu", "1b", 0, 0, 0.5], ["O", "3e", 0.5, 0, 0], ["O", "6i", 0.1748, 0.8252, 0.6808]], "relaxed_in": "r²SCAN+U (U = 1.7 eV on Mn and 1 eV on Pu)", "starting_structure": "a calculated one from the Alexandria database"}, "ground_state": {"method": "r²SCAN+U", "program": "dft", "energy_above_hull_meV_per_atom": 72, "magnetic_order": "ferromagnetic", "kind_of_order_is_decided_in_this_method": false}, "notes_on_the_results": {"notes": ["In 10²¹ V/m², Vzz comes out as −3.69 (asymmetry 0.00) at Pu. That isn't given as a value, since the f shell may be partly filled, and this calculation can't be relied on for which of its orbitals are filled.", "By Löwdin's projections, Mn's d orbitals hold 4.98 electrons, and dxy + dx²−y² − (dxz + dyz)/2 − dz² is +0.01, with z along the axis of Vzz. These counts move charge from anions to cations, so they compare only between sites with like neighbours, and to about 0.03 electron. A positive imbalance makes Vzz more positive, but uneven p orbitals, which aren't counted, often outweigh it.", "At Ba1, Ba2, O1 and O2, a coarser mesh of k-points may change the gradient by up to a quarter, or by 0.04 × 10²¹ V/m² where it is small.", "The remaining notes are on the crystal's structure and ground state.", "The ground state's moments on plutonium are the spins alone, without the orbital moments that spin–orbit coupling brings. The real moments on plutonium, and their order, may be quite different, or they may vanish.", "The magnetic order is undecided, since the lowest states are too close to rank with confidence.", "The Mn ions lie on a symmetry axis and, by a rough count from the net moment, may have their d level partly filled, and no run started from a Jahn–Teller distortion that alternates from ion to ion. So r²SCAN+U could have missed a gap that needs such a distortion, or an order of the orbitals or charges.", "The electrons with a U may settle in several states, and this is the lowest that a search found in this cell.", "The crystal comes out as a metal with its U, which suits insulators: a U favours moments, and an order of charges or orbitals that would open a gap can be missed."]}, "run_times": {"this_property": ["r²SCAN+U single point with electric field gradients, 2 runs (15 atoms, spin-polarised): 35 s (525 k-points) and 61 s (972 k-points) on 16 vCPUs (Intel Xeon).", "r²SCAN+U single point (15 atoms, 525 k-points, spin-polarised): 45 s on 16 vCPUs (Intel Xeon).", "Together these used 38 vCPU-minutes."]}}